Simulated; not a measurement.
{"formula": "In4(P2S6)3", "space_group": "P2_1/c", "property": "relaxed structure and ground state", "method": {"name": "optB88-vdW", "program": "VASP 6.6.1", "in_general": "The crystal is relaxed with density functional theory in VASP, a plane-wave PAW code, using optB88-vdW, a nonlocal van der Waals functional, with spin. DFT starts from a learned potential's guess (PET-MAD or PET-OMat) where that lies near the starting structure, and from the starting structure too where the guess goes far. A few collinear magnetic orders are tried wherever a moment survives, and the relaxation keeps the starting symmetry unless such an order lowers it. All this is at 0 K, for perfectly ordered crystals, without zero-point energy, spin–orbit coupling or a Hubbard U. VASP gives the energies, forces and stresses, and our own optimiser moves the atoms and the cell, with the stress corrected for the finite cutoff."}, "notes": ["Its formula, as written here, counts as 2 formula units."], "values": {"volume_Å3_per_atom": 22.91, "density_g_per_cm3": 3.16, "formation_energy_eV_per_atom": -0.395, "band_gap_eV": 1.33, "least_direct_gap_eV": 1.41, "magnetic_order": "none"}, "structure": {"cell": {"a": 6.872, "b": 10.633, "c": 18.411, "beta": 107.52}, "sites": [["In", "4e", 0.0011, 0.1498, 0.3239], ["In", "4e", 0.0016, 0.1795, 0.0115], ["P", "4e", 0.1707, 0.0094, 0.8534], ["P", "4e", 0.1733, 0.5134, 0.6861], ["P", "4e", 0.1724, 0.003, 0.5161], ["S", "4e", 0.2495, 0.5061, 0.5841], ["S", "4e", 0.2487, 0.5121, 0.9183], ["S", "4e", 0.2504, 0.1743, 0.9166], ["S", "4e", 0.2543, 0.0205, 0.7568], ["S", "4e", 0.2553, 0.6583, 0.0822], ["S", "4e", 0.2614, 0.6527, 0.4129], ["S", "4e", 0.2614, 0.6736, 0.7468], ["S", "4e", 0.2634, 0.149, 0.2446], ["S", "4e", 0.2644, 0.155, 0.5857]], "relaxed_in": "optB88-vdW", "starting_structure": "a measured one from the Crystallography Open Database", "before_relaxation": {"space_group": "P2_1/c", "cell": {"a": 6.842, "b": 10.528, "c": 18.266, "beta": 107.67}, "sites": [["In", "4e", 0.0017, 0.1505, 0.3237], ["In", "4e", 0.0024, 0.1801, 0.012], ["P", "4e", 0.1702, 0.008, 0.8538], ["P", "4e", 0.1697, 0.5129, 0.6851], ["P", "4e", 0.1706, 0.0023, 0.5161], ["S", "4e", 0.2454, 0.5045, 0.5837], ["S", "4e", 0.2462, 0.5104, 0.918], ["S", "4e", 0.2476, 0.1735, 0.9162], ["S", "4e", 0.2523, 0.0173, 0.7567], ["S", "4e", 0.2518, 0.6574, 0.0814], ["S", "4e", 0.259, 0.6532, 0.4138], ["S", "4e", 0.2588, 0.674, 0.7457], ["S", "4e", 0.261, 0.149, 0.2445], ["S", "4e", 0.2622, 0.155, 0.5847]]}}, "measured": ["Measured at an unlisted temperature: a = 6.842 Å, b = 10.528 Å, c = 18.266 Å and β = 107.67° (Diehl and Carpentier, Acta Crystallographica B 34, 1097, 1978; COD 2106499). The relaxed volume is 2.3% larger. In the measured cell, the relaxed fractional coordinates put every atom within 0.04 Å of its measured place."], "notes_on_the_results": {"notes": ["Relaxed In₄(P₂S₆)₃ (its formula unit is taken as In₂P₃S₉): space group P2_1/c, 56 atoms in the primitive cell, 22.91 Å³ per atom, 3.16 g/cm³", "Neighbours: In1 and In2 have 6 S at 2.60 to 2.82 Å [InS₆ octahedron, angles 80 to 106°]. P1, P2 and P3 have 3 S at 2.03 to 2.10 Å and 1 P at 2.26 Å. S1, S3 and S5 have 1 P at 2.08 to 2.10 Å and 2 In at 2.68 to 2.82 Å. S2, S4, S6, S7, S8 and S9 have 1 P at 2.03 to 2.04 Å and 1 In at 2.60 to 2.66 Å (P–S–In 98 to 106°). The shortest In–In distance is 3.84 Å.", "The strongest bonds, judged by their lengths, form layers, and the shortest contact between those is S–S at 3.70 Å.", "Formation energy: −0.395 eV per atom, from tetragonal In (space group I4/mmm), black P (space group Cmce; measured enthalpies usually start from red P or else from white P, which lies higher) and orthorhombic S₈ (space group Fddd).", "Magnetism: no moments survive from a start with parallel spins.", "Band gap (optB88-vdW): 1.33 eV, indirect, from the zone-boundary point k = (0.5, 0, 0) to Γ. The least direct gap is 1.41 eV, at Γ. Here k is in the reciprocal axes of the conventional cell."]}, "run_times": {"this_calculation": ["The learned potential PET-MAD, first guess at the structure, which DFT may not use (56 atoms): 12 s on 4 vCPUs (Intel Xeon).", "VASP, optB88-vdW single point (56 atoms, 4 k-points, spin-polarised, light settings): 15 min on 32 vCPUs (Intel Xeon).", "The learned potential PET-OMat, finite-difference Hessian to precondition DFT's relaxation, 2 runs (56 atoms): 31 s each on 4 vCPUs (AMD EPYC).", "VASP, optB88-vdW relaxation, 2 runs (56 atoms): 26 min (24 k-points, 3 steps) and 30 min (4 k-points, 7 steps) on 32 vCPUs (AMD EPYC).", "VASP, optB88-vdW single point with band energies (56 atoms, 12 k-points, bands at 49 k-points): 42 min on 32 vCPUs (AMD EPYC).", "Together these used 61 vCPU-hours."]}}